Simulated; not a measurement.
{"material": "HfO2 with Al on 6.25% of the cation sites and Ta on 6.25% of the cation sites, as a (001) film at -2% biaxial strain", "series": ["Fluorite oxides with 2 Al on cation sites and 2 Ta on cation sites, in a cell of 32 formula units, as a (001) film at -2% strain: the host changes", "HfO2 with 2 X on cation sites and 2 Ta on cation sites, in a cell of 32 formula units, as a (001) film at -2% strain: the element X changes", "HfO2 with 2 Al on cation sites and 2 Ta on cation sites, in a cell of 32 formula units, as a (001) film: the strain changes"], "method": "Plane-wave PAW DFT in our DFT code, with static nuclei, in a neutral periodic cell of 32 formula units, Hf28Al2Ta2O64. Structures were searched with the learned potential PET-MAD, which also proposed the steps, and relaxed on r²SCAN+rVV10's forces at the k-point (¼, ¼, ¼). Values in r²SCAN, PBEsol and LDA are each relaxed again in that functional, on its own lattice, and HSE06's are single points on the r²SCAN+rVV10 structures. Energies, gaps and charges are taken on four k-points that include Γ, after a search for lower electronic states, which also tries spin in the main method, and in the others if the gap is narrow. A gap is between the last filled and the first empty level there, a defect's included. The smooth cutoff is centred at 570 eV, or 510 eV in HSE06. The film is a bulk cell with no surfaces, whose plane is held at this strain from the same composition's stress-free polar phase (positive is tensile). It can stretch and shear out of that plane. The polar phase's long axis is a, its polar and spacer layers alternate along b, and its polar axis is c. Space groups are those of the pure oxides. The starting state was tested for a plateau by relaxing its atoms further, towards 0.001 eV/Å, and then its cell if they moved, and any fall of over 0.5 meV per formula unit was kept. The reversed states and any minimum on a route weren't tested so. The cations are in one fixed quasi-random arrangement. Coordinations are Hoppe's effective ones, with their weighted bond lengths. The dopants' and vacancies' sites aren't searched again in the reversed state, so it can differ in energy. Uniform reversal is a climbing elastic band on which the rows of anions along c are held in step, as is the ions' net shift along a and b. The atoms are otherwise free. A barrier is its top over the starting state. That top wasn't tested for a second unstable direction, so a lower way may lie beside it. The polarisation is half the charge that a reversal moves along c, by Berry phases. Those phases, and the images' and the reversed state's energies, are at (¼, ¼, ¼). The steepest slope is the field along c at which the band's own path would run downhill throughout. Nothing is relaxed in a field, so it only estimates the intrinsic coercive field. Real films switch by nuclei and moving walls, at lower fields. The free path holds no atoms, and its barrier depends on the cell's size. It was searched with PET-MAD, on which its way between the saddles rests. The other methods have only the saddle that is highest in the main one.", "known_errors": ["The checks against measurements give mean differences, for r²SCAN+rVV10 unless another method is named. Our marks were set beforehand. A value's is in brackets, and changes between compositions or stresses have to be within 50% of their size, with 80% going the right way.", "The polarisation by the tetragonal route, against spontaneous ones inferred from Y-doped HfO2 films: 12% off on 3 values (mark 20%). This met our marks.", "That polarisation, against √3 times the remanent one of (111) HfO2 films with Ce, Y or Zr: 2.1 times as large on 5 values (mark 20%); the changes are 46% off; 2 of 2 go the right way. This missed our marks. A remanent value counts only the part of a film that is polar and switches.", "The steepest slope of a uniform reversal's energy against its polarisation, on the route where it's least, against the coercive fields along c of (111) HfO2 films with Ce, Y or Zr: 7.7 times as large on 5 values (mark 50%). This missed our marks. Films switch by nuclei and moving walls.", "Barriers have no measured values. Other dopants weren't checked, nor the effects of vacancies or strain.", "VASP's r²SCAN+rVV10 differs by 4% on 22 barriers (of 74 meV per formula unit on average).", "In undoped crystals, on 24 barriers (of 106 meV per formula unit on average), the differences from the RPA are 5% for r²SCAN+rVV10, 7% for r²SCAN, 5% for PBEsol, 9% for LDA and 12% for HSE06.", "The free path is searched twice, the second time harder, and the lower sound one is kept. ", "Our DFT code warns that the Berry phases' mesh is coarse, but 2×2×4 k-points changed 15 polarisations by 0.3% at most.", "Another quasi-random arrangement of the dopants changed 48 uniform barriers by 11% on average, and 37 meV per formula unit at most."], "doubts": ["Some of these results are doubtful; see the notes after them."], "starting_state": {"r²SCAN+rVV10": {"a_b_c_A": [5.129, 4.88, 5.087], "angles_deg": [90.8, 89.4, 90.0], "volume_per_cation_site_A3": 31.82, "by_element": {"Al": {"coordination": 5.2, "bond_A": 1.917, "bader_charge_e": 2.6}, "Hf": {"coordination": 6.8, "bond_A": 2.112, "bader_charge_e": 2.72}, "Ta": {"coordination": 6.6, "bond_A": 2.029, "bader_charge_e": 3.04}, "O": {"coordination": 3.3, "bond_A": 2.09, "bader_charge_e": -1.37}}, "mean_anion_shifts_from_fluorite_A": {"tetragonal_along_a": 0.348, "polar_along_c": 0.278, "antipolar_along_c": 0.313}, "mean_stress_in_the_plane_GPa": -9.8}, "gap_eV": {"r²SCAN+rVV10": 4.24, "HSE06": 5.4}}, "uniform_reversal": {"by the tetragonal structure": {"motion": "The threefold oxygens go back through their fluorite sites, and the same layers end polar.", "barrier_meV_per_formula_unit": {"r²SCAN+rVV10": 75.8, "r²SCAN": 71.4, "PBEsol": 79.3, "LDA": 84.6, "HSE06": 69.3}, "polarisation_uC_per_cm2": {"r²SCAN+rVV10": 56.8, "r²SCAN": 54.8, "PBEsol": 57.0, "LDA": 59.2}, "steepest_slope_as_a_field_there_and_back_MV_per_cm": {"r²SCAN+rVV10": [19.0, 19.7], "r²SCAN": [19.8, 18.3], "PBEsol": [20.8, 21.6], "LDA": [29.4, 17.5]}, "reversed_state's_energy_meV_per_formula_unit": {"r²SCAN+rVV10": 1.6, "r²SCAN": 2.0, "PBEsol": 1.9, "LDA": 1.7}, "r²SCAN+rVV10": {"tetragonal_minimum": "yes", "anions'_mean_travel_against_the_cations_A": 0.555, "effective_charge_of_an_anion_over_that_travel_e": -2.03, "images": {"charge_switched_uC_per_cm2": [0.0, 5.7, 12.9, 21.5, 31.0, 44.6, 56.2, 68.7, 83.7, 91.6, 99.8, 107.7, 113.6], "energy_meV_per_formula_unit": [0.0, 10.5, 37.1, 58.6, 64.9, 57.4, 48.4, 60.0, 76.2, 68.5, 43.1, 13.1, 1.6], "largest_force_left_eV_per_A": 0.03}}, "top": {"r²SCAN+rVV10": {"a_b_c_A": [5.129, 4.88, 5.096], "angles_deg": [89.8, 89.4, 90.0], "volume_per_cation_site_A3": 31.88, "by_element": {"Al": {"coordination": 4.6, "bond_A": 1.873, "bader_charge_e": 2.6}, "Hf": {"coordination": 6.4, "bond_A": 2.102, "bader_charge_e": 2.73}, "Ta": {"coordination": 5.8, "bond_A": 1.998, "bader_charge_e": 3.04}, "O": {"coordination": 3.1, "bond_A": 2.077, "bader_charge_e": -1.37}}, "mean_anion_shifts_from_fluorite_A": {"tetragonal_along_a": 0.315, "polar_along_c": -0.125, "antipolar_along_c": -0.109}, "mean_stress_in_the_plane_GPa": -11.7}, "gap_eV": {"r²SCAN+rVV10": 4.34, "HSE06": 5.5}}}, "with the layers changing roles": {"motion": "The spacer layers turn polar as the polar ones turn into spacers. Halfway is the Pbcn structure, or the tetragonal one where the antipolar shift vanishes.", "barrier_meV_per_formula_unit": {"r²SCAN+rVV10": 90.1, "r²SCAN": 86.5, "PBEsol": 81.2, "LDA": 80.1, "HSE06": 84.5}, "polarisation_uC_per_cm2": {"r²SCAN+rVV10": 56.9, "r²SCAN": 54.8, "PBEsol": 57.1, "LDA": 59.3}, "steepest_slope_as_a_field_there_and_back_MV_per_cm": {"r²SCAN+rVV10": [18.3, 17.0], "r²SCAN": [17.6, 15.6], "PBEsol": [17.1, 15.9], "LDA": [17.6, 16.6]}, "reversed_state's_energy_meV_per_formula_unit": {"r²SCAN+rVV10": 9.1, "r²SCAN": 9.6, "PBEsol": 8.8, "LDA": 8.7}, "antipolar_shift_near_halfway_A": {"r²SCAN+rVV10": 0.03, "r²SCAN": 0.05, "PBEsol": 0.03, "LDA": 0.02}, "r²SCAN+rVV10": {"anions'_mean_travel_against_the_cations_A": 0.556, "effective_charge_of_an_anion_over_that_travel_e": -2.03, "images": {"charge_switched_uC_per_cm2": [0.0, 7.9, 17.6, 28.3, 40.3, 48.2, 53.7, 63.6, 74.5, 87.2, 97.7, 106.8, 113.8], "energy_meV_per_formula_unit": [0.0, 14.1, 48.5, 76.4, 84.5, 84.4, 84.7, 87.0, 90.0, 79.8, 50.4, 20.9, 9.1], "largest_force_left_eV_per_A": 0.04}}, "top": {"r²SCAN+rVV10": {"a_b_c_A": [5.129, 4.88, 5.086], "angles_deg": [90.8, 91.7, 90.0], "volume_per_cation_site_A3": 31.8, "by_element": {"Al": {"coordination": 5.6, "bond_A": 1.94, "bader_charge_e": 2.6}, "Hf": {"coordination": 6.4, "bond_A": 2.103, "bader_charge_e": 2.73}, "Ta": {"coordination": 6.1, "bond_A": 2.019, "bader_charge_e": 3.04}, "O": {"coordination": 3.1, "bond_A": 2.083, "bader_charge_e": -1.37}}, "mean_anion_shifts_from_fluorite_A": {"tetragonal_along_a": 0.3, "polar_along_c": -0.081, "antipolar_along_c": 0.09}, "mean_stress_in_the_plane_GPa": -11.6}, "gap_eV": {"r²SCAN+rVV10": 4.27, "HSE06": 5.43}}}, "across the cation planes": {"motion": "The threefold oxygens go on through a plane of cations, by the Pbcm structure. That moves charge the opposite way to the other two routes.", "barrier_meV_per_formula_unit": {"r²SCAN+rVV10": 142.1, "r²SCAN": 153.6, "PBEsol": 140.9, "LDA": 139.2, "HSE06": 163.6}, "polarisation_uC_per_cm2": {"r²SCAN+rVV10": 71.3, "r²SCAN": 72.5, "PBEsol": 71.1, "LDA": 71.2}, "steepest_slope_as_a_field_there_and_back_MV_per_cm": {"r²SCAN+rVV10": [16.4, 15.2], "r²SCAN": [17.0, 16.4], "PBEsol": [16.9, 14.4], "LDA": [18.4, 14.7]}, "reversed_state's_energy_meV_per_formula_unit": {"r²SCAN+rVV10": 0.5, "r²SCAN": 1.0, "PBEsol": 1.0, "LDA": 0.7}, "r²SCAN+rVV10": {"anions'_mean_travel_against_the_cations_A": 0.717, "effective_charge_of_an_anion_over_that_travel_e": -1.97, "images": {"charge_switched_uC_per_cm2": [0.0, 8.5, 19.8, 34.0, 50.3, 68.6, 90.6, 109.0, 123.4, 133.7, 142.6], "energy_meV_per_formula_unit": [0.0, 12.7, 44.5, 89.6, 128.2, 142.2, 123.8, 81.2, 45.0, 16.9, 0.5], "largest_force_left_eV_per_A": 0.07}}, "top": {"r²SCAN+rVV10": {"a_b_c_A": [5.129, 4.88, 5.036], "angles_deg": [90.7, 89.9, 90.0], "volume_per_cation_site_A3": 31.5, "by_element": {"Al": {"coordination": 5.3, "bond_A": 1.938, "bader_charge_e": 2.6}, "Hf": {"coordination": 6.2, "bond_A": 2.104, "bader_charge_e": 2.71}, "Ta": {"coordination": 5.8, "bond_A": 1.983, "bader_charge_e": 3.01}, "O": {"coordination": 3.0, "bond_A": 2.07, "bader_charge_e": -1.36}}, "mean_anion_shifts_from_fluorite_A": {"tetragonal_along_a": 0.369, "polar_along_c": 0.616, "antipolar_along_c": 0.617}, "mean_stress_in_the_plane_GPa": -6.2}, "gap_eV": {"r²SCAN+rVV10": 4.06, "HSE06": 5.18}}}}, "easiest_uniform_route": {"r²SCAN+rVV10": "by the tetragonal structure", "r²SCAN": "by the tetragonal structure", "PBEsol": "by the tetragonal structure or with the layers changing roles (within 2 meV)", "LDA": "with the layers changing roles", "HSE06": "by the tetragonal structure"}, "lowest_free_path_found": {"search": "PET-MAD relaxed 14 paths, towards 3 reversed states. The one that was kept, by its r²SCAN+rVV10 top, began as the route across the cation planes, taken by single rows of oxygen. It has 6 high summits in PET-MAD, of which r²SCAN+rVV10 refined 1.", "barrier_meV_per_formula_unit": {"r²SCAN+rVV10": 37.0, "r²SCAN": 37.6, "PBEsol": 34.7, "LDA": 37.0, "HSE06": 38.9}, "PET-MAD": {"deepest_well_on_the_way_under_both_polar_states_meV_per_formula_unit": 62}, "r²SCAN+rVV10": {"barrier_eV_per_cell": 1.18, "barrier_over_the_lowest_uniform_one": 0.49, "rows_of_oxygen_at_the_top": {"under a fifth of the way": 0, "on their way": 4, "over four fifths of the way": 4}}, "top": {"r²SCAN+rVV10": {"a_b_c_A": [5.129, 4.88, 5.11], "angles_deg": [91.7, 90.4, 90.0], "volume_per_cation_site_A3": 31.96, "by_element": {"Al": {"coordination": 4.9, "bond_A": 1.898, "bader_charge_e": 2.6}, "Hf": {"coordination": 6.7, "bond_A": 2.111, "bader_charge_e": 2.72}, "Ta": {"coordination": 6.2, "bond_A": 2.013, "bader_charge_e": 3.03}, "O": {"coordination": 3.2, "bond_A": 2.086, "bader_charge_e": -1.37}}, "mean_anion_shifts_from_fluorite_A": {"tetragonal_along_a": 0.309, "polar_along_c": 0.879, "antipolar_along_c": 0.835}, "mean_stress_in_the_plane_GPa": -8.2}, "gap_eV": {"r²SCAN+rVV10": 4.19, "HSE06": 5.36}}}, "changes": {"from": "HfO2 with Al on 6.25% of the cation sites and Ta on 6.25% of the cation sites, as a (001) film at 0% biaxial strain", "the barrier to uniform reversal by the tetragonal structure, in meV per formula unit": {"r²SCAN+rVV10": 19.8, "LDA": 24.4, "HSE06": 20.4, "methods_agree_on_the_sign": "yes among these, but there is no value in r²SCAN and PBEsol", "note": "The other case's record lists a doubt on this."}, "the barrier to uniform reversal with the layers changing roles, in meV per formula unit": "Not compared, as the two cases' bands pass by different structures halfway.", "the barrier to uniform reversal across the cation planes, in meV per formula unit": {"r²SCAN+rVV10": -22.2, "r²SCAN": -27.4, "PBEsol": -22.8, "LDA": -18.4, "HSE06": -30.0, "methods_agree_on_the_sign": "yes"}, "the barrier on the lowest free path found, in meV per formula unit": {"r²SCAN+rVV10": -8.2, "LDA": -10.4, "HSE06": 0.4, "methods_agree_on_the_sign": "too close to tell among these, but there is no value in r²SCAN", "note": "The other case's record lists a doubt on this. The two paths lead to different reversed states, by different routes, which the methods can rank differently."}, "the polarisation that reverses by the tetragonal structure, in μC/cm²": {"r²SCAN+rVV10": 7.7, "r²SCAN": 8.8, "PBEsol": 7.4, "LDA": 6.4, "methods_agree_on_the_sign": "yes"}, "the polarisation that reverses across the cation planes, in μC/cm²": {"r²SCAN+rVV10": -2.7, "r²SCAN": -3.5, "PBEsol": -2.3, "LDA": -1.3, "methods_agree_on_the_sign": "yes"}}, "r²SCAN+rVV10_structure_at_the_top_by_the_tetragonal_structure": {"cell_A": [[10.257, 0.0, 0.0], [0.0, 9.759, 0.0], [0.101, 0.037, 10.191]], "fractional_positions": {"Al": "0.9842 0.9944 0.0194; 0.4823 0.4964 0.5205", "Hf": "0.9861 0.0077 0.5269; 0.0013 0.2337 0.2668; 0.0060 0.2326 0.7886; 0.9938 0.4961 0.0244; 0.0005 0.5032 0.5244; 0.0053 0.7583 0.2608; 0.0074 0.7517 0.7786; 0.2675 0.0121 0.2802; 0.2600 0.0063 0.7853; 0.2433 0.2416 0.0348; 0.2383 0.2446 0.5377; 0.2480 0.4937 0.7743; 0.2440 0.7519 0.0211; 0.2400 0.7557 0.5177; 0.4982 0.0001 0.0269; 0.4896 0.0067 0.5335; 0.5114 0.2497 0.2826; 0.5111 0.2632 0.7662; 0.4887 0.5024 0.0244; 0.5112 0.7348 0.2880; 0.7543 0.9962 0.2775; 0.7491 0.0047 0.7796; 0.7376 0.2459 0.0227; 0.7437 0.2523 0.5232; 0.7670 0.5016 0.2789; 0.7647 0.5085 0.7722; 0.7403 0.7445 0.0326; 0.7499 0.7438 0.5262", "Ta": "0.2541 0.5064 0.2795; 0.5029 0.7368 0.7691", "O": "0.1500 0.1218 0.1632; 0.1073 0.1231 0.4061; 0.1378 0.1102 0.6579; 0.0979 0.0988 0.9149; 0.0899 0.3642 0.1363; 0.1720 0.3708 0.3857; 0.0902 0.3614 0.6403; 0.1553 0.3498 0.8847; 0.1512 0.6185 0.1505; 0.1038 0.6168 0.3882; 0.1548 0.6151 0.6415; 0.1033 0.6085 0.8966; 0.0794 0.8616 0.0991; 0.1587 0.8626 0.3611; 0.0788 0.8526 0.6119; 0.1700 0.8445 0.8563; 0.3996 0.1374 0.1577; 0.3603 0.1429 0.4104; 0.3880 0.1384 0.6603; 0.3532 0.1247 0.9146; 0.3304 0.3985 0.1358; 0.4199 0.4088 0.3732; 0.3439 0.3949 0.6249; 0.4003 0.3853 0.8836; 0.3963 0.6440 0.1382; 0.3443 0.6405 0.3812; 0.4157 0.6401 0.6272; 0.3524 0.6361 0.8782; 0.3323 0.9007 0.1208; 0.4092 0.8873 0.3859; 0.3316 0.8940 0.6281; 0.4170 0.8813 0.8750; 0.6479 0.1133 0.1504; 0.6053 0.1113 0.4041; 0.6408 0.1300 0.6526; 0.5983 0.1275 0.8989; 0.5783 0.3520 0.1155; 0.6731 0.3458 0.3581; 0.5858 0.3788 0.6100; 0.6564 0.3722 0.8728; 0.6432 0.6073 0.1529; 0.6013 0.6018 0.4172; 0.6552 0.6433 0.6702; 0.5958 0.6270 0.8997; 0.5881 0.8605 0.1459; 0.6546 0.8562 0.3913; 0.5823 0.8784 0.6566; 0.6569 0.8746 0.9026; 0.9022 0.1120 0.1387; 0.8538 0.1327 0.3949; 0.8900 0.1428 0.6470; 0.8481 0.1402 0.8930; 0.8407 0.3748 0.1341; 0.9198 0.3865 0.3797; 0.8368 0.3999 0.6207; 0.9079 0.3900 0.8781; 0.8965 0.6222 0.1469; 0.8581 0.6351 0.3973; 0.9030 0.6370 0.6455; 0.8534 0.6412 0.8971; 0.8410 0.8690 0.1450; 0.9074 0.8874 0.3833; 0.8316 0.8949 0.6311; 0.9132 0.8992 0.8821"}}, "notes_on_the_results": {"doubts": ["In PET-MAD the free path passes through a structure 62 meV per formula unit below both polar states. The barrier that is given counts from the start, and the climb out of that structure is larger."]}, "run_times": ["tighter r²SCAN+rVV10 relaxations of the phases in our DFT code, 7 runs (96 atoms): 69 to 432 s each on 8 vCPUs (AMD EPYC 9755, Intel Xeon).", "one route's r²SCAN+rVV10 relaxations and elastic bands in our DFT code, with starts and steps from PET-MAD, 4 runs (96 atoms): 844 to 1,743 s each on 8 vCPUs (AMD EPYC 9755).", "a search for paths with PET-MAD, and its r²SCAN+rVV10 saddles in our DFT code, 2 runs (96 atoms): 1,430 to 1,538 s each on 16 vCPUs (AMD EPYC 9755, Intel Xeon 6975P-C).", "r²SCAN+rVV10 single points in our DFT code, with a search for lower electronic states and Bader charges (96 atoms): 3,053 s on 8 vCPUs (AMD EPYC 9755).", "the phases, bands and saddle relaxed again in r²SCAN, in our DFT code, with steps from PET-MAD (96 atoms): 2,587 s on 8 vCPUs (AMD EPYC 9755).", "tighter r²SCAN relaxations of the phases in our DFT code (96 atoms): 625 s on 8 vCPUs (AMD EPYC 9755).", "r²SCAN single points in our DFT code, with a search for lower electronic states (96 atoms): 1,404 s on 8 vCPUs (AMD EPYC 9755).", "the phases, bands and saddle relaxed again in PBEsol, in our DFT code, with steps from PET-MAD (96 atoms): 2,414 s on 8 vCPUs (AMD EPYC 9755).", "tighter PBEsol relaxations of the phases in our DFT code (96 atoms): 342 s on 8 vCPUs (AMD EPYC 9755).", "PBEsol single points in our DFT code, with a search for lower electronic states (96 atoms): 357 s on 8 vCPUs (AMD EPYC 9755).", "the phases, bands and saddle relaxed again in LDA, in our DFT code, with steps from PET-MAD (96 atoms): 2,157 s on 8 vCPUs (AMD EPYC 9755).", "tighter LDA relaxations of the phases in our DFT code (96 atoms): 266 s on 8 vCPUs (AMD EPYC 9755).", "LDA single points in our DFT code, with a search for lower electronic states (96 atoms): 249 s on 8 vCPUs (AMD EPYC 9755).", "HSE06 single points in our DFT code, with a search for lower electronic states (96 atoms): 90 s on one H100.", "r²SCAN+rVV10 single points in our DFT code, with a search for lower electronic states and Berry phases (96 atoms): 2,872 s on 8 vCPUs (AMD EPYC 9755).", "r²SCAN single points in our DFT code, with a search for lower electronic states and Berry phases (96 atoms): 3,224 s on 8 vCPUs (AMD EPYC 9755).", "PBEsol single points in our DFT code, with a search for lower electronic states and Berry phases (96 atoms): 654 s on 8 vCPUs (AMD EPYC 9755).", "LDA single points in our DFT code, with a search for lower electronic states and Berry phases (96 atoms): 700 s on 8 vCPUs (AMD EPYC 9755)."]}